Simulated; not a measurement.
{"formula": "CrPt6Cu5", "space_group": "Immm", "property": "plasma frequency and Fermi velocity", "method": {"name": "r²SCAN", "program": "The DFT code and BoltzTraP2 26.3.1", "known_error": "In our tests on 28 metals, its plasma frequencies missed the measured ones by 13% in the median and were mostly too high, most of all in the magnets Fe and FeSn, at 1.7 and 2.6 times the measured."}, "notes": ["The sums over the Fermi surface are at 300 K, without spin–orbit coupling. The plasma frequency is Drude's, unscreened. All electrons are taken to have one mean free path λ, which isn't calculated. Correlations that make electrons heavier are left out.", "These are the figures of the magnetic order that is given, and can change much with that order.", "The remaining notes are on the crystal's structure and ground state.", "r²SCAN puts the magnetic metals Cr, Fe and Co too low in energy beside many of their compounds, so one that has been made can seem unstable, most of all where that element is among its competing phases.", "r²SCAN can give a metal moments that are too large, or that the real one lacks, and can choose the wrong order."], "caution": "Some of these results are doubtful; see the notes after them.", "values": {"plasma_frequency_eV": 3.35, "rms_fermi_velocity_1e5_m_per_s": 3.14, "resistivity_times_mean_free_path_1e-16_ohm_m2": 16.2, "lowest_plasma_frequency_eV": 3.16, "highest_plasma_frequency_eV": 3.69, "resistivity_times_mean_free_path_along_best_axis_1e-16_ohm_m2": 13.3, "resistivity_times_mean_free_path_along_worst_axis_1e-16_ohm_m2": 18.3}, "structure": {"cell": {"a": 3.887, "b": 7.179, "c": 11.693}, "sites": [["Cr", "2a", 0, 0, 0], ["Pt", "4h", 0, 0.2525, 0.5], ["Pt", "8l", 0, 0.2487, 0.1665], ["Cu", "2d", 0.5, 0, 0.5], ["Cu", "4i", 0, 0, 0.3336], ["Cu", "4j", 0.5, 0, 0.1687]], "relaxed_in": "r²SCAN", "starting_structure": "a calculated one from the Alexandria database"}, "ground_state": {"method": "r²SCAN", "program": "dft", "energy_above_hull_meV_per_atom": 11, "magnetic_order": "antiferromagnetic", "kind_of_order_is_decided_in_this_method": false}, "notes_on_the_results": {"notes": ["The plasma frequency is 3.69 eV along a, 3.18 along c and 3.16 along b, with a root mean square of 3.35. On their own k-mesh, these sums have 0.59 states per eV and atom at the Fermi level.", "The resistivity times λ is 13.3 × 10⁻¹⁶ Ω m² along a, 18.2 along c and 18.3 along b, with a harmonic mean of 16.2.", "A check of the slopes at some points suggests that the interpolation makes the plasma frequency about 4% too low.", "The remaining notes are on the crystal's structure and ground state.", "The magnetic order is undecided, since the lowest states are too close to rank with confidence."]}, "run_times": {"this_property": ["r²SCAN single point with band energies, 99 runs (24 atoms, 384 k-points, spin-polarised): from 1.7 min (bands at 171 k-points) to 4.5 min (bands at 208 k-points) on 16 vCPUs (AMD EPYC), summing to 4.7 h.", "BoltzTraP2, band interpolation and Boltzmann transport, 4 runs (24 atoms, 28 bands): from 6 s (74 irreducible k-points) to 17 s (1,385 irreducible k-points) on 4 vCPUs (AMD EPYC), summing to 36 s.", "BoltzTraP2, band interpolation and Boltzmann transport, 2 runs (24 atoms, 28 bands): 58 s (3,961 irreducible k-points) and 7.2 min (12,302 irreducible k-points) on 32 vCPUs.", "Together these used 79 vCPU-hours."]}}